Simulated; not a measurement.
{"formula": "Ca2VO4Cl", "space_group": "Pbcm", "property": "point defect", "of": {"defect": "V vacancy"}, "method": {"name": "r²SCAN supercell at one k-point, searched from several starting structures in PBEsol, corrected for its size, and set against HSE06's band edges", "program": "VASP 6.6.1, with our DFT code for the band edges and the permittivity, and pydefect 0.10.1 for the correction", "known_error": "This sort of defect wasn't checked systematically, but donors' levels deeper than 0.1 eV were 0.4 eV from measured ones on average, and anion vacancies' 0.6 eV, and localised holes were up to 0.8 eV too deep; formation energies were 0.5 eV off for Schottky and Frenkel pairs, nearly all in halides, and a like calculation of neutral oxygen vacancies was 0.8 eV off."}, "notes": ["Charges from +3 to −5 were calculated, in a supercell of 64 atoms whose images lie 9.5 Å apart. There, at one mean-value k-point, away from Γ, VASP relaxed 64 defect structures with PBEsol, and then, with r²SCAN, the best at each charge that the defect held. A relaxation stops, often at its first step in the second functional, once it is predicted to gain under 4 meV more in the first or 8 meV in the second, and that gain is counted. One that runs out of steps may have up to 50 meV left. The size correction (after Kumagai and Oba) uses a static permittivity of 8.7 to 11.1 by axis.", "The remaining notes are on the crystal's structure and ground state.", "In our tests on thirteen oxides of pentavalent V, the gap in r²SCAN was from 13% narrower than the measured one to 30% wider, and more often wider."], "caution": "Some of these results are doubtful; see the notes after them.", "structure": {"cell": {"a": 6.291, "b": 7.13, "c": 11.036}, "sites": [["Ca", "4c", 0.1207, 0.25, 0], ["Ca", "4d", 0.3603, 0.528, 0.25], ["V", "4c", 0.6258, 0.25, 0], ["O", "8e", 0.2107, 0.5651, 0.0286], ["O", "8e", 0.464, 0.231, 0.624], ["Cl", "4d", 0.0146, 0.808, 0.25]], "relaxed_in": "r²SCAN", "starting_structure": "a measured one from the Crystallography Open Database"}, "values": {"host_band_gap_eV": 4.93, "stable_charges": [2, 1, 0, -1, -2, -3, -4, -5], "further_charges_may_be_stable": true, "transition_levels": [{"charges": "+2/+1", "above_valence_band_eV": 1.4, "below_conduction_band_eV": 3.53}, {"charges": "+1/0", "above_valence_band_eV": 2.03, "below_conduction_band_eV": 2.9}, {"charges": "0/-1", "above_valence_band_eV": 2.91, "below_conduction_band_eV": 2.02}, {"charges": "-1/-2", "above_valence_band_eV": 3.27, "below_conduction_band_eV": 1.66}, {"charges": "-2/-3", "above_valence_band_eV": 3.75, "below_conduction_band_eV": 1.18}, {"charges": "-3/-4", "above_valence_band_eV": null, "below_conduction_band_eV": null}, {"charges": "-4/-5", "above_valence_band_eV": 4.74, "below_conduction_band_eV": 0.19, "kind": "hole localised at the defect"}], "formation_energy_with_fermi_level_at_valence_band_top_eV": {"+2": 1.36, "+1": 2.76, "0": 4.79, "-1": 7.7, "-2": 10.97, "-3": 14.72, "-4": 18.88, "-5": 23.62}, "formation_energy_with_fermi_level_in_mid_gap_eV": 4.79, "growth_for_these_energies": {"favours_the_defect": "most", "chemical_potentials_from_elements_at_0_K_eV": {"V": -8.09}, "in_equilibrium_with": ["O₂ gas at 1000 K and 1 bar", "solid CaO from the Materials Project", "solid Ca₄OCl₆ from the Materials Project"]}, "opposite_growth": {"chemical_potentials_from_elements_at_0_K_eV": {"V": -0.83}, "in_equilibrium_with": ["solid CaO from the Materials Project", "solid Ca₄OCl₆ from the Materials Project", "solid CaV₂O₄ from the Materials Project"], "adds_to_formation_energy_eV": 7.25}, "unpaired_electrons": {"+2": 1, "+1": 0, "0": 1, "-1": 0, "-2": 1, "-3": 0, "-4": 1, "-5": 0}}, "ground_state": {"method": "r²SCAN", "program": "our DFT code", "energy_above_hull_meV_per_atom": 0, "magnetic_order": "none"}, "notes_on_the_results": {"notes": ["Aligned by the mean electrostatic potential, HSE06's valence-band top lies 0.56 eV below r²SCAN's, and its conduction-band bottom 0.55 eV above r²SCAN's, whose gap is 3.82 eV with the supercell's settings. Unless it is said below, a deep level stays put while those edges move, so its depth changes by that edge's shift.", "The level (−3/−4) isn't settled, since if the localised hole comes out too deep, it comes out too near the valence band. The crossing (−3/−5) doesn't depend on that, and lies 4.45 eV above the valence-band top. At the level (−4/−5) the hole is localised on a single O (one with 3 Ca neighbours). Its energy is taken from the orbital that it empties, in the distorted cell with that orbital filled, since r²SCAN would spread it out, and moves with the valence-band top from r²SCAN to HSE06.", "At a charge of −5, its 4 nearest O (at first 1.71 Å away) move by 0.2 to 0.5 Å outwards. At a charge of −3, one O atom nearby moves 1.0 Å, and then has 1 O at 1.50 Å, while 2 other O atoms move 0.5 to 0.7 Å. At a charge of −2, with one unpaired electron and 97% of the atoms' spin on two O, one O atom nearby moves 1.2 Å, and then has 1 O at 1.34 Å, while one other O atom moves 0.8 Å. At a charge of −1, one O atom nearby moves 1.6 Å, into the empty site, and then has 2 O at 1.47 to 1.50 Å. At a charge of 0, with one unpaired electron and 85% of the atoms' spin on two O, one O atom nearby moves 1.7 Å, into the empty site, and then has 2 O at 1.44 Å. At a charge of −4 the defect has the localised hole. 75% of its orbital is on one O, with 6% on another O nearby. The first O's 3 bonds to Ca, of 2.08 to 2.14 Å, lengthen by between 0.10 and 0.14 Å.", "At a charge of +1 the defect can capture an electron from the conduction-band bottom, which frees 2.90 eV. Its luminescence isn't settled, since with the atoms held the charge of 0 didn't stay on the defect, so these numbers are only for information. The atoms then rearrange, by 13.4 amu^½ Å in mass-weighted distance, and give 2.38 eV to phonons, so the emission peaks at 0.52 eV. Of that relaxation, 0.17 eV is the correction for the cell's size, mostly for the ions' polarisation beyond it. The motion and its forces are only those within the cell. An atom moves by 1.5 Å or more, so that distance is too long if a like site lies nearer. By the forces that set off that motion, the phonons' mean energy is 17 meV, and so the Huang–Rhys factor is 139. That makes the band 0.47 eV wide at half its height in the cold, and 0.84 eV at 300 K. The two states' parabolas cross 0.03 eV up, which is the classical barrier to capture without light. Any error in HSE06's gap passes into these energies.", "At a charge of +1 at least one starting structure didn't settle, or rearranged the whole cell, and is left out. At a charge of −3 or above, the vacancy's holes can bond the anions around it in many ways. So further starting structures brought those anions together, or moved one towards the empty site. The most promising new structures, if any, were also relaxed in r²SCAN, and count where it finds them clearly lower. A still lower one isn't ruled out. At a charge of −5 the correction for the cell's size is 5.6 eV. It takes the charge as a point, and hasn't been tested here at so high a charge, so what rests on that state is less sure than usual. Not every starting structure settled in the search for a distortion that traps a hole at a charge of −5, so a lower state at a charge of −4 may have been missed.", "These further numbers aren't settled. At a charge of −4 the search for a trapped hole found one that is bound by 4.75 eV, but its level reached the gap's other edge, where this method can't follow it.", "With the Fermi level at the conduction-band bottom, Ca on V's site and a distant vacancy of Ca together cost 2.5 eV less, so there this vacancy may turn into such a pair. By this method a hole also traps itself in the perfect crystal, by 0.81 eV, so no more than the rest of its depth binds it to the defect.", "These numbers aren't settled, and are only for information. Counted from the valence-band top, the runs put the level (−3/−4) at 4.16 eV.", "Cl₂ and O₂ are taken as no richer than at 1000 K and 1 bar, and all else is at 0 K. With the Fermi level less than 0.21 eV below the conduction-band bottom its energy is below zero, so it would form until it had pushed the Fermi level back.", "The size correction reaches 5.6 eV, so the energy at a charge of −3 and −5 is less sure. By this method, the last electron at a charge of −5 is bound hardly more deeply, if at all, than one that traps itself in the perfect crystal, which gains 1.01 eV with its self-interaction avoided. So it may belong or pass to the host, and that charge may not be stable. The charge −4 is stable by only 0.29 eV, which is within this method's error, so it may not be stable at all. Its structure at a charge of +2 and +1 isn't described here, and may differ by bonds that are broken or made. Only the nearest neighbours are listed, so longer bonds may be left out. In such a compound of V, HSE06's gap may be too wide as well as too narrow, and the levels' depths err with it. The edges' error also passes into the formation energies of charged states, and of those with a shallow or localised carrier."]}, "run_times": {"this_property": ["Our DFT code, r²SCAN single point (32 atoms, 24 k-points): 44 s on 4 vCPUs (Intel Xeon).", "Our DFT code, HSE06 single point with band energies (32 atoms, 12 k-points, bands at 1 k-point): 3.4 min on 16 vCPUs (Intel Xeon).", "Our DFT code, r²SCAN single point with band energies (32 atoms, 54 k-points, bands at 4 k-points): 11 s on 16 vCPUs (Intel Xeon).", "Our DFT code, r²SCAN DFPT Γ-point phonons, permittivity and Born charges with their ground state (32 atoms, 24 k-points, further k-points of its own for the field's response): 2.1 min on 16 vCPUs (Intel Xeon).", "pydefect, finite-size charge corrections, 84 runs: 2 to 6 s each on 4 vCPUs, summing to 3.4 min.", "Its runs, timed or not, include those on the perfect crystal, and any on an element, but not those behind its hull of competing phases."]}}